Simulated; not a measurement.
{"formula": "K2HgSiS4", "space_group": "C2", "property": "relaxed structure and formation energy", "method": {"name": "r²SCAN+rVV10", "program": "dft"}, "notes": ["The values with spin–orbit coupling rest on a further run, with no atom moved. All the others leave it out.", "The hull is built from a list of measured and predicted phases of these elements, in the same method. Most of those were relaxed by a learned potential and then loosely by DFT, which in a few left the potential's cell as it was.", "A label such as K1 counts that element's sites, in the structure's order.", "Our list of phases has no other structure of this formula, so none was compared.", "The gap in r²SCAN+rVV10 is typically 20 to 30% too narrow, by our tests."], "structure": {"cell": {"a": 9.877, "b": 7.876, "c": 6.868, "beta": 131.14}, "sites": [["K", "2a", 0, 0, 0], ["K", "2b", 0, 0.8653, 0.5], ["Hg", "2a", 0, 0.5188, 0], ["Si", "2b", 0, 0.3525, 0.5], ["S", "4c", 0.1523, 0.5168, 0.4484], ["S", "4c", 0.1862, 0.2224, 0.8513]], "relaxed_in": "r²SCAN+rVV10", "before_relaxation": {"source": "a calculated one from the Alexandria database", "space_group": "C2", "cell": {"a": 10.063, "b": 8.184, "c": 7.053, "beta": 131.98}, "sites": [["K", "2a", 0, 0, 0], ["K", "2b", 0, 0.822, 0.5], ["Hg", "2a", 0, 0.5013, 0], ["Si", "2b", 0, 0.315, 0.5], ["S", "4c", 0.149, 0.4722, 0.4465], ["S", "4c", 0.1931, 0.1891, 0.8475]]}}, "values": {"formation_energy_eV_per_atom": -1.022, "energy_above_hull_meV_per_atom": 21, "cohesive_energy_eV_per_atom": 3.49, "band_gap_eV": 2.57, "gap_is_direct": false, "least_direct_gap_eV": 2.91, "density_g_per_cm3": 3.59, "volume_Å3_per_atom": 25.15, "magnetic_order": "none", "formation_energy_with_spin_orbit_eV_per_atom": -1.024, "band_gap_with_spin_orbit_eV": 2.56, "least_direct_gap_with_spin_orbit_eV": 2.9, "dimensions_of_bonding": 3, "is_polar": true, "nearest_neighbours_Å": {"Si–S": 2.1, "Hg–S": 2.38, "K–S": 3.01}, "neighbours": {"K1": "6 S (2 at 3.01, 2 at 3.16 and 2 at 3.36 Å)", "K2": "8 S at 3.26 to 3.54 Å [KS₈ triangular dodecahedron]", "Hg": "4 S (2 at 2.38 and 2 at 3.01 Å, the nearest two 179° apart) [HgS₄, with angles of 86, 94, 116 and 179°; 2 more S at 3.51 Å]", "Si": "4 S (2 at 2.10 and 2 at 2.18 Å) [SiS₄ tetrahedron, angles 106 to 122°]", "S1": "1 Si at 2.18 Å, 1 Hg at 2.38 Å (Si–S–Hg 107°) and 3 K (1 at 3.01, 1 at 3.26 and 1 at 3.43 Å)", "S2": "1 Si at 2.10 Å, 1 Hg at 3.01 Å and 4 K (1 at 3.16, 2 at 3.36 and 1 at 3.54 Å)"}, "shortest_distances_of_other_pairs_Å": {"K–K": 3.59, "Hg–Si": 3.68, "K–Hg": 3.79, "K–Si": 3.84}, "lowest_mixture_of_other_formulas": [{"formula": "K2SiS3", "space_group": "C2/m", "share_of_atoms": 0.75, "formation_energy_eV_per_atom": -1.309, "structure_is_by_analogy": true}, {"formula": "HgS", "space_group": "P3_221", "share_of_atoms": 0.25, "formation_energy_eV_per_atom": -0.242, "structure_is_from": "the Materials Project"}], "energy_above_that_mixture_meV_per_atom": 21}, "notes_on_the_results": {"notes": ["DFT reaches this structure both by itself and after a learned potential has taken the relaxation's first steps. No distortion of lower symmetry was looked for, except any that an order of spins or orbitals brings, so the crystal may be unstable against one.", "Through its 4 S, Hg shares corners with 4 Si. Through its 4 S, Si shares corners with 4 Hg. That count leaves out K.", "The formation energy is relative to bcc K, solid Hg, diamond Si and orthorhombic S₈.", "No moments survive from a start with parallel spins.", "The band gap is indirect, from the zone-boundary point k = (0, 1, 0) to Γ. The least direct gap lies at the zone-boundary point k = (1, 0, −0.5). Here k is in the reciprocal axes of the conventional cell."], "on_the_method": {"known_error": "On compounds with a large volume per atom in our tests, it missed measured formation enthalpies by 0.06 eV per atom and volumes by 1.7% on average. Its competing phases and elements may have used any of our builds. Put on one zero, their energies agreed within 0.13 meV per atom in nine of ten, but about one magnetic run in fifty ended in another state."}}, "run_times": {"relaxation_and_ground_state": ["The learned potential PET-MAD, first guess at the structure, which DFT may not use (8 atoms): 9 s on 4 vCPUs (AMD EPYC).", "r²SCAN+rVV10 single point, 4 runs (8 atoms): from 5 s (32 k-points) to 19 s (45 k-points, spin-polarised) on 4 vCPUs (Intel Xeon), summing to 54 s.", "r²SCAN+rVV10 relaxation, 2 runs (8 atoms): 13 s (3×3×3 k-mesh, 6 steps) and 22 s (45 k-points, 7 steps) on 4 vCPUs (Intel Xeon).", "r²SCAN+rVV10 single point with band energies (8 atoms, 45 k-points, bands at 116 k-points): 8 s on 16 vCPUs (Intel Xeon).", "r²SCAN+rVV10 single point with band energies, 2 runs (8 atoms, 45 k-points): 10 s (bands at 15 k-points) and 12 s (bands at 35 k-points) on 4 vCPUs (Intel Xeon).", "r²SCAN+rVV10+SOC single point with band energies (8 atoms, 32 k-points, bands at 11 k-points): 8 s on 16 vCPUs (Intel Xeon).", "Together these used 12 vCPU-minutes."]}}